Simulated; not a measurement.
{"property": "hyperfine couplings of a paramagnetic defect, as ESR and ENDOR would see them", "host": "SiGe, ordered as zinc blende (the real alloy is random)", "formula": "SiGe", "defect": "a vacancy of Si next to an interstitial H", "symbol": "v_Si–H_i", "charge": 0, "spin_S": "1/2", "method": "Every coupling is calculated by DFT, and not measured, in the plane-wave PAW program VASP 6.6.1 (a patched build), with the tensors as in Szász, Hornos, Marsman and Gali (Phys. Rev. B 88, 075202). Each is under its method's name: the screened hybrid HSE06; DD-PBE0, an unscreened hybrid with a share of 1/ε∞ = 0.081 of exact exchange (with ε∞ from HSE06 in our DFT code); the meta-GGA r²SCAN; or the GGA PBEsol. With less exact exchange a trapped carrier tends to spread further. The cell has 216 sites, on r²SCAN's lattice from our DFT code, with the Γ point alone, a cutoff of 400 eV and the PAW files Ge_GW, H and Si_GW. The starting structure and the spin came from an earlier search over sites, shapes and spins, in r²SCAN and HSE06 in our DFT code. HSE06 relaxed it at that spin, aiming at forces under 0.05 eV/Å. Each method was then made self-consistent at that one structure and spin, from HSE06's orbitals. To show the one k-point's error, which is probably smaller in the hybrids, PBEsol was also run on a 2×2×2 Monkhorst–Pack mesh. It leaves out the frozen core's polarisation at Ge and Si. No quadrupole coupling is given for Ge, as the field gradient there depends too much on the PAW file or on spin–orbit coupling. The calculation is scalar-relativistic, with no spin–orbit coupling, and so has no g shift and no orbital term. It has no vibrations either. Nuclear spins, moments and abundances are from EasySpin's table, after Stone (IAEA INDC(NDS)-0658 and 0650).", "lab_check": "For nuclei other than transition-metal guests' own, the method passed its check against 73 measured couplings of 45 centres: HSE06's median error in a coupling's size was 7%, with 65 within 30%. DD-PBE0's was 7%, r²SCAN's 10% and PBEsol's 19%. HSE06's median error in 16 measured quadrupole couplings' sizes was 8%, and 58 of 71 centres had the point group of their source's model. Signs weren't checked, and many of the measured values were read from abstracts or from others' tables. Another 8 measured centres have no finished calculation.", "known_error": "In tests in HSE06 on a few centres, the largest coupling of the atom with the most spin changed by up to 7% in a cell twice as large (5 centres, in SiC, AlN, Si₃N₄ and HfO₂), by up to 3% with a higher cutoff and finer grids (9 centres), and by under 1% when relaxed further (10). In the first two of those tests, weaker couplings changed by up to 11% and 6%. All of those were at the Γ point. For five more centres in smaller cells of InGaZnO₄, In₂O₃ and ZnO, three of them at a mean-value point, the higher cutoff and finer grids changed none by over 4%. In narrower gaps the spin reaches further, and the errors are larger: for Se⁺ in Si, in PBEsol, 512 sites on a mesh changed the nearest Si's coupling by about 20%, and a weaker one by over a factor of two. Each PAW file was tested on a few small radicals or free ions, against all-electron X2C in PySCF in the same functional, with the coupling's operator by our own code. Each isotope below has VASP's error in a for the worst test with s-like spin, and for the worst with pure p or d spin, whose a comes from polarisation alone, where there was such a test. Those errors are percentages of the all-electron HSE06 value, and a positive one lies on the side away from zero. With p or d spin, much of r²SCAN's and PBEsol's difference from HSE06 in a is this error in the core's treatment, so b and the atoms' spins compare the functionals more fairly. The field gradients weren't tested in that way. Quadrupole couplings of B, Zn, Ga, Ge and In may be somewhat off. Searching 61 defects again, with three times the random moves, found a lower state at 7 of their 183 stable charges (4%).", "definitions": "Couplings are for H = S·A·I, with the state's whole spin S, and include the sign of the isotope's magnetic moment. The isotropic part a is the contact term. The axial part b is half of the dipolar principal value of largest size, so an axial tensor has a + 2b along its axis and a − b across it. At g = 2, 28.0 MHz splits a line by 1 mT. Vzz is the electric field gradient's principal value of largest size, and η is |Vxx − Vyy|/|Vzz|. In the methods other than HSE06, b and Vzz are from the principal values whose axes lie nearest to HSE06's. An atom's spin is the net spin, in electrons, of all the space that is nearer to it than to any other atom, so a vacancy's is shared among its neighbours. The parts by angular momentum are those within its PAW sphere, which misses much of a diffuse orbital and can take in some of a neighbour's. Places are in Å from the defect's middle. They and the axes are in the Cartesian frame of the primitive cell below. A small v is a vacancy.", "notes": ["In PBEsol on the mesh a level is partly filled, or a filled one lies above an empty one, so there the state isn't a gapped ground state at this spin."], "structure_in_HSE06": {"in_words": "One H lies between the sites, with 1 Ge at 1.54 Å. A 4-fold site of Si is empty, 1.03 Å from the H.", "atoms_as_element_x_y_z_spin": ["H 0.33 -0.28 0.28 0.04", "Ge 1.16 -1.19 1.19 0.00", "Ge -1.72 -0.84 -1.46 0.03", "Ge -1.72 1.46 0.84 0.03", "Ge 1.01 1.66 -1.66 0.43", "Si 2.50 -2.53 -0.26 0.00", "Si 2.50 0.26 2.53 0.00", "Si -0.32 -2.52 2.52 0.01"]}, "spin_on_all_atoms_by_element": {"HSE06": {"Ge": 0.68, "H": 0.04, "Si": 0.28}, "DD-PBE0": {"Ge": 0.64, "H": 0.04, "Si": 0.32}, "r²SCAN": {"Ge": 0.67, "H": 0.04, "Si": 0.29}, "PBEsol": {"Ge": 0.61, "H": 0.03, "Si": 0.36}, "PBEsol on the mesh": {"Ge": 0.62, "H": 0.04, "Si": 0.34}}, "isotopes": {"¹H": {"I": "1/2", "γ/2π_MHz/T": 42.577, "natural_abundance_percent": 99.9885, "tests_on_radicals": {"with s-like spin": {"all_electron_a_in_HSE06_MHz": 1440, "VASP's_error_percent": {"HSE06": 0, "r²SCAN": 1, "PBEsol": 0}}}}, "⁷³Ge": {"I": "9/2", "γ/2π_MHz/T": -1.49, "Q_barn": -0.19, "natural_abundance_percent": 7.73, "tests_on_radicals": {"with s-like spin": {"all_electron_a_in_HSE06_MHz": -209, "VASP's_error_percent": {"HSE06": 1, "r²SCAN": -2, "PBEsol": 1}}, "with pure p spin": {"all_electron_a_in_HSE06_MHz": -60.2, "VASP's_error_percent": {"HSE06": -3, "r²SCAN": -14, "PBEsol": 0}}, "VASP's_error_in_b_in_HSE06_percent": 1}}, "²⁹Si": {"I": "1/2", "γ/2π_MHz/T": -8.465, "natural_abundance_percent": 4.6832, "tests_on_radicals": {"with s-like spin": {"all_electron_a_in_HSE06_MHz": -416, "VASP's_error_percent": {"HSE06": 1, "r²SCAN": -5, "PBEsol": 2}}, "with pure p spin": {"all_electron_a_in_HSE06_MHz": -145, "VASP's_error_percent": {"HSE06": 3, "r²SCAN": -15, "PBEsol": 8}}, "VASP's_error_in_b_in_HSE06_percent": -1}}}, "about_the_shells": "No symmetry was imposed on the runs. The approximate point group has those of the crystal's operations that keep the nearby atoms within 0.07 Å (0.2 Å in a flexible network, if its bonds match), and the main spins and their couplings within 15%, in HSE06 or on a mesh if one was run. Spins and tensors are averaged over it, since the supercell and its k-point often have less symmetry than the defect. Where they split like nuclei by more than that, the group found is too low. A shell is the nuclei of one element that lie about as far from the defect's middle and whose principal values match within about 5% of the largest, by symmetry or by chance. Its values are their mean, and its place, neighbours and axis are those of one of them. Only the defect's own atoms, those with the most spin and the most strongly coupled are given, and none that lies nearly as close to the defect's image in the next cell. The values are for one frozen structure, whose spin can be gathered on fewer atoms than ESR finds. A real centre that hops or tunnels between like distortions shows their average, and one on another of the host's sites may differ.", "approximate_point_group": "Cs", "shells": [{"nucleus": "¹H", "count": 1, "role": "the defect's own", "place_Å": "0.33 -0.28 0.28", "from_the_nearest_atom_with_the_most_spin_Å": 2.82, "neighbours": "1 Ge at 1.54 Å", "spin_on_each_atom": {"HSE06": 0.043, "DD-PBE0": 0.036, "r²SCAN": 0.037, "PBEsol": 0.03, "PBEsol on the mesh": 0.037}, "isotropic_a_MHz": {"HSE06": 0.1, "DD-PBE0": 0.12, "r²SCAN": 1.14, "PBEsol": 0.22, "PBEsol on the mesh": 1.96}, "axial_b_MHz": {"HSE06": 3.19, "DD-PBE0": 2.62, "r²SCAN": 2.86, "PBEsol": 2.02, "PBEsol on the mesh": 1.94}, "principal_values_in_HSE06_MHz": [6.48, -3.57, -2.63], "axis_of_b_in_HSE06": "0.19 0.69 -0.69"}, {"nucleus": "⁷³Ge", "count": 1, "role": "the one with the most spin in HSE06", "place_Å": "1.01 1.66 -1.66", "neighbours": "3 Si at 2.39 to 2.40 Å", "spin_on_each_atom": {"HSE06": 0.432, "DD-PBE0": 0.364, "r²SCAN": 0.402, "PBEsol": 0.293, "PBEsol on the mesh": 0.292}, "spin_in_its_sphere_in_HSE06": {"s": 0.047, "p": 0.211, "d": -0.001}, "isotropic_a_MHz": {"HSE06": -155, "DD-PBE0": -132, "r²SCAN": -140, "PBEsol": -113, "PBEsol on the mesh": -105}, "axial_b_MHz": {"HSE06": -21.9, "DD-PBE0": -18.5, "r²SCAN": -20.8, "PBEsol": -14.6, "PBEsol on the mesh": -14.6}, "principal_values_in_HSE06_MHz": [-199, -133, -133], "axis_of_b_in_HSE06": "0.59 0.57 -0.57"}, {"nucleus": "⁷³Ge", "count": 2, "caution": "Some of these results are doubtful; see the notes after them.", "place_Å": "-1.72 1.46 0.84", "from_the_nearest_atom_with_the_most_spin_Å": 3.71, "neighbours": "3 Si at 2.40 to 2.50 Å and 1 H at 2.75 Å", "spin_on_each_atom": {"HSE06": 0.031, "DD-PBE0": 0.033, "r²SCAN": 0.03, "PBEsol": 0.034, "PBEsol on the mesh": 0.053}, "spin_in_its_sphere_in_HSE06": {"s": 0.006, "p": 0.011, "d": 0.002}, "isotropic_a_MHz": {"HSE06": -22.5, "DD-PBE0": -22.2, "r²SCAN": -23.9, "PBEsol": -21.9, "PBEsol on the mesh": -41.3}, "axial_b_MHz": {"HSE06": -1.34, "DD-PBE0": -1.42, "r²SCAN": -1.34, "PBEsol": -1.44, "PBEsol on the mesh": -2.08}, "principal_values_in_HSE06_MHz": [-25.2, -21.5, -20.8], "axis_of_b_in_HSE06": "0.66 -0.42 -0.63", "notes_on_the_results": {"caution": ["Between the one k-point and the mesh, PBEsol differs by over a third in this shell's largest hyperfine coupling, so every method is rough there."]}}, {"nucleus": "²⁹Si", "count": 2, "place_Å": "-3.09 0.26 2.44", "from_the_nearest_atom_with_the_most_spin_Å": 5.96, "neighbours": "4 Ge at 2.39 to 2.42 Å", "spin_on_each_atom": {"HSE06": 0.027, "DD-PBE0": 0.028, "r²SCAN": 0.029, "PBEsol": 0.027, "PBEsol on the mesh": 0.026}, "spin_in_its_sphere_in_HSE06": {"s": 0.002, "p": 0.011}, "isotropic_a_MHz": {"HSE06": -16.7, "DD-PBE0": -14.7, "r²SCAN": -19.6, "PBEsol": -13.6, "PBEsol on the mesh": -21.1}, "axial_b_MHz": {"HSE06": -3.67, "DD-PBE0": -3.83, "r²SCAN": -3.81, "PBEsol": -3.81, "PBEsol on the mesh": -2.94}, "principal_values_in_HSE06_MHz": [-24.0, -13.2, -12.9], "axis_of_b_in_HSE06": "-0.60 -0.50 0.62"}, {"nucleus": "²⁹Si", "count": 2, "place_Å": "5.22 0.28 -5.83", "from_the_nearest_atom_with_the_most_spin_Å": 6.08, "neighbours": "4 Ge at 2.40 to 2.41 Å", "spin_on_each_atom": {"HSE06": 0.019, "DD-PBE0": 0.019, "r²SCAN": 0.02, "PBEsol": 0.019, "PBEsol on the mesh": 0.017}, "spin_in_its_sphere_in_HSE06": {"s": 0.001, "p": 0.007}, "isotropic_a_MHz": {"HSE06": -12.0, "DD-PBE0": -12.1, "r²SCAN": -14.4, "PBEsol": -13.0, "PBEsol on the mesh": -15.6}, "axial_b_MHz": {"HSE06": -2.43, "DD-PBE0": -2.46, "r²SCAN": -2.5, "PBEsol": -2.28, "PBEsol on the mesh": -1.76}, "principal_values_in_HSE06_MHz": [-16.9, -9.84, -9.33], "axis_of_b_in_HSE06": "-0.62 0.47 0.63"}, {"nucleus": "⁷³Ge", "count": 2, "place_Å": "3.83 4.43 -1.67", "from_the_nearest_atom_with_the_most_spin_Å": 3.96, "neighbours": "4 Si at 2.40 to 2.41 Å", "spin_on_each_atom": {"HSE06": 0.037, "DD-PBE0": 0.036, "r²SCAN": 0.037, "PBEsol": 0.034, "PBEsol on the mesh": 0.032}, "spin_in_its_sphere_in_HSE06": {"s": 0.004, "p": 0.02, "d": 0.001}, "isotropic_a_MHz": {"HSE06": -11.3, "DD-PBE0": -10.3, "r²SCAN": -11.7, "PBEsol": -9.61, "PBEsol on the mesh": -10.7}, "axial_b_MHz": {"HSE06": -2.3, "DD-PBE0": -2.19, "r²SCAN": -2.32, "PBEsol": -1.96, "PBEsol on the mesh": -1.76}, "principal_values_in_HSE06_MHz": [-15.9, -9.23, -8.85], "axis_of_b_in_HSE06": "0.59 0.59 -0.55"}, {"nucleus": "²⁹Si", "count": 1, "place_Å": "-0.33 5.83 -5.83", "from_the_nearest_atom_with_the_most_spin_Å": 6.05, "neighbours": "4 Ge at 2.40 Å", "spin_on_each_atom": {"HSE06": 0.017, "DD-PBE0": 0.017, "r²SCAN": 0.017, "PBEsol": 0.016, "PBEsol on the mesh": 0.016}, "spin_in_its_sphere_in_HSE06": {"s": 0.001, "p": 0.006}, "isotropic_a_MHz": {"HSE06": -11.6, "DD-PBE0": -11.9, "r²SCAN": -13.6, "PBEsol": -12.9, "PBEsol on the mesh": -12.1}, "axial_b_MHz": {"HSE06": -2.13, "DD-PBE0": -2.06, "r²SCAN": -2.14, "PBEsol": -1.79, "PBEsol on the mesh": -1.82}, "principal_values_in_HSE06_MHz": [-15.9, -9.74, -9.26], "axis_of_b_in_HSE06": "-0.48 0.62 -0.62"}, {"nucleus": "²⁹Si", "count": 2, "place_Å": "2.43 0.30 -3.03", "from_the_nearest_atom_with_the_most_spin_Å": 2.4, "neighbours": "4 Ge at 2.40 to 2.41 Å", "spin_on_each_atom": {"HSE06": 0.042, "DD-PBE0": 0.042, "r²SCAN": 0.038, "PBEsol": 0.04, "PBEsol on the mesh": 0.037}, "spin_in_its_sphere_in_HSE06": {"s": 0.001, "p": 0.009, "d": 0.004}, "isotropic_a_MHz": {"HSE06": -6.92, "DD-PBE0": -7.49, "r²SCAN": -10.4, "PBEsol": -7.99, "PBEsol on the mesh": -12.0}, "axial_b_MHz": {"HSE06": -4.05, "DD-PBE0": -3.89, "r²SCAN": -3.87, "PBEsol": -3.46, "PBEsol on the mesh": -2.96}, "principal_values_in_HSE06_MHz": [-15.0, -4.0, -1.74], "axis_of_b_in_HSE06": "0.65 -0.44 -0.62"}], "agreement_between_methods": {"about": "Each is against HSE06. The overlap is 1 − Σ|s − s′|/Σ(|s| + |s′|) over all atoms, and is 1 where their spins are the same. The counts and the mean are over the shells above that have a principal value of 5 MHz or more in HSE06, and the mean is of the changes' sizes, in the principal value whose axis lies nearest to that of HSE06's largest.", "DD-PBE0": {"overlap_of_the_atoms'_spins": 0.92, "shells_with_the_same_sign_of_a": "8 of 8", "same_strongest_shell": true, "mean_change_in_the_largest_principal_value_percent": 6}, "r²SCAN": {"overlap_of_the_atoms'_spins": 0.95, "shells_with_the_same_sign_of_a": "8 of 8", "same_strongest_shell": true, "mean_change_in_the_largest_principal_value_percent": 11}, "PBEsol": {"overlap_of_the_atoms'_spins": 0.83, "shells_with_the_same_sign_of_a": "8 of 8", "same_strongest_shell": true, "mean_change_in_the_largest_principal_value_percent": 12}}, "host_crystal": {"space_group": "F-43m", "primitive_cell_Å": ["2.7734 -2.7734 0.0000", "-2.7734 0.0000 -2.7734", "2.7734 2.7734 0.0000"], "supercell_matrix": [[3, 6, 3], [3, 0, 3], [3, 0, -3]], "nearest_image_Å": 16.6}, "run_times": ["a rough start in PBEsol or PBEsol+U, an HSE06 relaxation, and the couplings in HSE06 and then in the three other methods, and in PBEsol on a mesh, in VASP (216 atoms): 9,382 s on 32 vCPUs (AMD EPYC)."]}